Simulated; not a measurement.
{"formula": "Rb2HgSnTe4", "space_group": "I-42m", "property": "orbital make-up of the electronic states", "method": {"name": "r²SCAN+rVV10, with Löwdin's projections of the states", "program": "our DFT code", "known_error": "In our tests on 61 crystals, our DFT code and VASP agreed within 0.05 eV on a centre and 1 point on a share nine times in ten, but another choice of orbitals often changes a share by 10 to 60% of itself, and typically moves a centre by 0.1 eV, or by 0.3 for an early metal's d and 0.7 for a metal's p."}, "notes": ["Our DFT code projects the states on free atoms' orbitals, made orthogonal by Löwdin's method, and our own script averages over energy, so counts and shares are approximate.", "A shell's centre is the mean energy of the middle 80% of its filled states, over all its element's atoms, and its marks are the means around their 10% and 90% points. Its count includes its share of the bonds, so a formally empty shell has one too.", "Energies are from the valence-band top, and states are counted down to −17 eV. A shell may have gaps between its marks, so its centre is a mean and needn't be a level. Weight in a distant band can pull a mark far out, and the centre too.", "The shares of the highest filled and the lowest empty state are means over any states that are degenerate with them. Those within 0.3 eV can differ, since a flatter band nearby can outweigh that state.", "The rest of the states lies in shells that aren't named, such as most elements' outer s, or in no orbital, as between the atoms. Most metals' empty p shells aren't projected on, so their neighbours' counts and shares take in part of that weight.", "These states are calculated without spin–orbit coupling, which would split Hg 5d, Rb 4p, Sn 5p and Te 5p.", "The remaining notes are on the crystal's structure and ground state.", "Without spin–orbit coupling, a narrow gap in r²SCAN+rVV10 of a compound of Sb, Te, Hg or Tl can be too wide as well as too narrow.", "With spin–orbit coupling a gap in r²SCAN+rVV10 is usually too narrow, so it needn't be nearer the real one than the gap without."], "values": {"filled_shells": {"Rb 4p": {"electrons_per_atom": 6.0, "centre_eV": -10.94, "lower_mark_eV": -11.4, "upper_mark_eV": -10.5}, "Hg 5d": {"electrons_per_atom": 10.0, "centre_eV": -6.32, "lower_mark_eV": -6.6, "upper_mark_eV": -5.8}, "Sn 5s": {"electrons_per_atom": 1.4, "centre_eV": -7.5, "lower_mark_eV": -11.5, "upper_mark_eV": -5.7}, "Sn 5p": {"electrons_per_atom": 2.3, "centre_eV": null, "lower_mark_eV": null, "upper_mark_eV": -1.8}, "Te 5s": {"electrons_per_atom": 1.8, "centre_eV": -10.26, "lower_mark_eV": -11.4, "upper_mark_eV": -6.7}, "Te 5p": {"electrons_per_atom": 4.7, "centre_eV": -1.48, "lower_mark_eV": -4.2, "upper_mark_eV": -0.4}}, "shares_within_0.3_eV_of_the_valence_band_top_percent": {"Te 5p": 93, "Hg 5d": 2, "Sn 5p": 1, "the rest": 3}, "shares_within_0.3_eV_of_the_conduction_band_bottom_percent": {"Te 5p": 54, "Sn 5s": 24, "Sn 5p": 1, "the rest": 21}, "shares_of_the_highest_filled_state_percent": {"Te 5p": 95, "Hg 5d": 2, "Sn 5p": 1, "the rest": 2}, "shares_of_the_lowest_empty_state_percent": {"Te 5p": 52, "Sn 5s": 25, "the rest": 23}}, "structure": {"cell": {"a": 8.789, "c": 7.418}, "sites": [["Rb", "4c", 0, 0.5, 0], ["Hg", "2a", 0, 0, 0], ["Sn", "2b", 0, 0, 0.5], ["Te", "8i", 0.1726, 0.1726, 0.2615]], "relaxed_in": "r²SCAN+rVV10", "starting_structure": "a measured one from the Crystallography Open Database"}, "ground_state": {"method": "r²SCAN+rVV10", "program": "our DFT code", "energy_above_hull_meV_per_atom": 0, "magnetic_order": "none"}, "notes_on_the_results": {"notes": ["Part of Sn 5p lies far down, among the s bands, which pull its lower mark down to −10.4 eV, and can pull its centre too, which comes out at −4.06 eV, so neither is given as a value.", "The highest energy at which Rb 4p holds most of the states is −10.57 eV, and the next band begins 0.05 eV above that."]}, "run_times": {"this_property": ["Our DFT code, r²SCAN+rVV10 single point with density of states (8 atoms, 5×5×5 k-mesh, 10×10×10 k-mesh for the density of states): 28 s on 16 vCPUs (AMD EPYC)."]}}